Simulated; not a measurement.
{"formula": "AgCuS", "space_group": "Pnma", "property": "electronic permittivity and Born charges", "method": {"name": "HSE06 perturbation theory, with the ions held, on the structure from r²SCAN", "program": "dft", "known_error": "In our tests of HSE06 on 19 crystals without moments, the electronic permittivity was typically 2% from the measured one, and at worst 35% too low."}, "notes": ["The indices and the reflectance, at normal incidence, hold well below the gap and above the vibrations, and the polarisability is by Clausius and Mossotti's relation. A single permittivity is a mean over directions, and the single index and the reflectance follow from the mean electronic permittivity. The principal indices are listed lowest first, and the birefringence is their spread.", "Tensors have x along a and y in the plane of a and b, and a Born tensor is that of the atom at its site's listed position, with a row for each direction of the field.", "The structure's stability wasn't tested in HSE06.", "The remaining notes are on the crystal's structure and ground state.", "A measured crystal that otherwise matches it is reported with a distortion to a lower symmetry, which the calculated one lacks.", "r²SCAN puts Cu's and Ag's filled d levels too high, so such a compound's gap is typically 0.6 to 1.1 eV too narrow, and can close."], "caution": "Some of these results are doubtful; see the notes after them.", "values": {"electronic_permittivity": 8.2, "refractive_index": 2.86, "principal_refractive_indices": [2.726, 2.888, 2.973], "birefringence": 0.247, "reflectance_below_the_gap": 0.233, "electronic_polarisability_Å3_per_formula_unit": 9.0, "electronic_permittivity_tensor": [[7.43, 0, 0], [0, 8.34, 0], [0, 0, 8.84]], "born_charges_e": [{"site": "Ag", "mean": 0.99, "tensor": [[1.24, 0, 0.04], [0, 0.63, 0], [-0.26, 0, 1.1]]}, {"site": "Cu", "mean": 0.73, "tensor": [[0.04, 0, -0.02], [0, 1.03, 0], [0.22, 0, 1.13]]}, {"site": "S", "mean": -1.72, "tensor": [[-1.28, 0, -0.06], [0, -1.67, 0], [-0.38, 0, -2.23]]}]}, "structure": {"cell": {"a": 8.156, "b": 3.98, "c": 6.577}, "sites": [["Ag", "4c", 0.0127, 0.25, 0.1787], ["Cu", "4c", 0.24, 0.25, 0.8015], ["S", "4c", 0.2268, 0.25, 0.4519]], "relaxed_in": "r²SCAN", "starting_structure": "a measured one from the Crystallography Open Database"}, "ground_state": {"method": "r²SCAN", "program": "dft", "energy_above_hull_meV_per_atom": 17, "magnetic_order": "none"}, "notes_on_the_results": {"notes": ["Those differ slightly, which adds to the error of any difference between the runs, and can by itself fail a check.", "The field's first k-mesh was too coarse, so HSE06's response is from a finer one.", "Where the gap without exact exchange is narrow or closed, as it is here, HSE06's electronic permittivity can be far off.", "The remaining notes are on the crystal's structure and ground state.", "The crystal's relaxation began in space group Pmc2_1 with 12 atoms in the primitive cell, and ended within 0.03 Å of the higher symmetry of space group Pnma."]}, "run_times": {"this_property": ["HSE06 single point (12 atoms, 54 k-points): 29 s on 16 vCPUs (AMD EPYC).", "HSE06 DFPT permittivity and Born charges with their ground state (12 atoms, 54 k-points): 19 min on 32 vCPUs (AMD EPYC).", "r²SCAN DFPT permittivity and Born charges with their ground state (12 atoms, 54 k-points): 2.1 min on 16 vCPUs (AMD EPYC).", "r²SCAN DFPT permittivity and Born charges with their ground state (12 atoms, 200 k-points, further k-points of its own for the field's response): 61 s on 16 vCPUs (AMD EPYC).", "HSE06 DFPT permittivity and Born charges with their ground state (12 atoms, 250 k-points, further k-points of its own for the field's response): 6.5 min on 32 vCPUs (AMD EPYC).", "Together these used 14 vCPU-hours."]}}